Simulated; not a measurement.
{"formula": "C18H20N4NiO6", "space_group": "P-1", "property": "surface energy and band edges", "of": {"face": "(-1 1 1)", "termination": "2 H, with 2 H at 0.17 Å and HO at 0.47 Å beneath it as cut"}, "method": {"name": "r²SCAN+rVV10 on a slab, with HSE06 for the band edges that are marked so", "program": "dft", "known_error": "Magnets with a gap are untested, and on ten faces of other crystals ionisation energies were on average 0.8 eV too low in r²SCAN and 0.4 eV off in HSE06, and up to 1.7 and 1.1 too low."}, "notes": ["The slab was started in the crystal's magnetic order, and no other was tried at the face.", "Layers, chains or molecules can stay where the learned potential left them, with forces under the limit, so the outer atoms' moves are unsure.", "The moments are sizes, for each element's outermost atoms, however deep those lie. Each is within a sphere whose radius is about 0.4 of its atom's shortest bond, so a change in that bond at the face changes the value by that alone.", "The cut breaks only hydrogen bonds, 4.8 H···O (1.85 to 1.87 Å) per nm², for the two new faces together.", "The slab's atoms weren't shaken in DFT, so any distortion that orders the orbitals at the face may have been missed. In our tests with a U on six faces whose ions have a choice of orbitals, shaking lowered two surface energies, by 12 and 23%.", "The slab is bare and stoichiometric. A learned potential (PET-OMat) chose its cut and starting positions, from which r²SCAN+rVV10 relaxed it, with its middle held. A reconstruction may have been missed.", "The remaining notes are on the crystal's structure and ground state.", "Without a U, the gap in r²SCAN+rVV10 of a compound with moments on an open d shell can be several times too narrow.", "r²SCAN+rVV10 can choose the wrong magnetic order, or give one to a crystal that really has none."], "caution": "The crystal's structure or ground state is in some doubt; see the notes after the results.", "values": {"surface_energy_J_per_m2": 0.22, "ionisation_energy_eV": 4.78, "electron_affinity_eV": 1.67, "ionisation_energy_hse06_eV": 5.74, "electron_affinity_hse06_eV": 1.25, "gap_at_face_eV": 3.11, "tensile_surface_stress_averaged_over_directions_N_per_m": 0.1, "outer_atoms_move_out_from_slab_middle_A": {"H": 0.03}, "moment_within_spheres_of_topmost_atoms_μB": {"Ni": 1.66}, "their_moment_within_spheres_in_the_crystal_μB": {"Ni": 1.66}}, "structure": {"cell": {"a": 6.825, "b": 8.489, "c": 8.704, "alpha": 100.89, "beta": 112.64, "gamma": 103.88}, "sites": [["N", "2i", 0.1317, 0.9873, 0.2497], ["N", "2i", 0.2637, 0.0652, 0.5393], ["H", "2i", 0.0715, 0.6474, 0.0701], ["H", "2i", 0.1674, 0.4453, 0.2361], ["H", "2i", 0.2752, 0.9765, 0.9022], ["H", "2i", 0.1806, 0.2366, 0.3939], ["H", "2i", 0.3148, 0.8494, 1.0087], ["H", "2i", 0.3166, 0.5347, 0.558], ["H", "2i", 0.3175, 0.1371, 0.6658], ["H", "2i", 0.3006, 0.526, 0.8607], ["H", "2i", 0.3748, 0.8263, 0.7245], ["H", "2i", 0.4843, 0.5354, 0.1735], ["Ni", "1a", 0, 0, 0], ["C", "2i", 0.1362, 0.6854, 0.2113], ["C", "2i", 0.1675, 0.8495, 0.3051], ["C", "2i", 0.1893, 0.5737, 0.3052], ["C", "2i", 0.191, 0.1116, 0.393], ["C", "2i", 0.2514, 0.8978, 0.4887], ["C", "2i", 0.2735, 0.6242, 0.4882], ["C", "2i", 0.3067, 0.7871, 0.5834], ["C", "2i", 0.3778, 0.2769, 0.0151], ["C", "2i", 0.4787, 0.5363, 0.9233], ["O", "2i", 0.1944, 0.8764, 0.9249], ["O", "2i", 0.2463, 0.2339, 0.0804], ["O", "2i", 0.4009, 0.1733, 0.9019]], "relaxed_in": "r²SCAN+rVV10", "starting_structure": "a measured one from the Crystallography Open Database", "slab": {"atoms": 196, "thickness_A": 20.6, "surface_cell": {"a": 8.75, "b": 9.53, "gamma": 87.2}}}, "ground_state": {"method": "r²SCAN+rVV10", "program": "dft", "energy_above_hull_meV_per_atom": 132, "magnetic_order": "ferromagnetic", "kind_of_order_is_decided_in_this_method": false}, "notes_on_the_results": {"notes": ["The remaining notes are on the crystal's structure and ground state.", "The magnetic order is undecided, since the lowest states are too close to rank with confidence.", "The gap depends on the order: in r²SCAN+rVV10 and on the same k-points, another state, with opposed spins and no net moment, has a gap that is 0.14 eV wider."]}, "run_times": {"this_property": ["The learned potential PET-OMat, first guess at the structure, which DFT may not use (49 atoms): 18 s on 4 vCPUs (AMD EPYC).", "The learned potential PET-OMat, screening and relaxations of candidate slabs, 6 runs: from 8 s (at most 96 atoms) to 21 min (at most 200 atoms, 13 faces) on 16 vCPUs, summing to 32 min.", "r²SCAN+rVV10 relaxation in a fixed cell, 6 runs (spin-polarised, cell with vacuum): from 94 s (98 atoms, 4 k-points, 9 steps) to 3.7 min (98 atoms, 6 k-points, 21 steps) on 16 vCPUs (AMD EPYC), summing to 14 min.", "r²SCAN+rVV10 single point, 12 runs (spin-polarised): from 14 s (49 atoms, 45 k-points) to 2.6 min (196 atoms, 9 k-points, cell with vacuum) on 16 vCPUs (AMD EPYC), summing to 8.6 min.", "r²SCAN+rVV10 single point with band energies, 5 runs (spin-polarised): from 10 s (49 atoms, 18 k-points, bands at 1 k-point) to 2.8 min (196 atoms, 9 k-points, bands at 17 k-points, cell with vacuum) on 16 vCPUs (AMD EPYC), summing to 6.4 min.", "HSE06 single point with band energies (49 atoms, 18 k-points, bands at 6 k-points, spin-polarised): 55 s on 16 vCPUs (AMD EPYC).", "HSE06 single point, 3 runs (4 k-points, spin-polarised, cell with vacuum): from 96 s (98 atoms) to 4.4 min (147 atoms) on 16 vCPUs (AMD EPYC), summing to 8.6 min.", "Together these used 19 vCPU-hours.", "These runs were for 3 cuts of its faces together."]}}